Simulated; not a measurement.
{"formula": "GaAs", "space_group": "F-43m", "property": "the electronic and static permittivities, Born charges and optical vibrations at Γ", "method": {"name": "the dielectric response, starting from the crystal as relaxed in revPBE+D3", "program": "our DFT code", "run_in": "revPBE+D3", "as_run": ["Our DFT code calculated the response to a field and the vibrations at Γ by perturbation theory in revPBE+D3, for the relaxed crystal. The k-mesh may be coarse for the vibrations. It wasn't refined further, since a small error in their forces would change the static permittivity by under 4%."], "by_quantity": ["birefringence: revPBE+D3, of the electrons alone, at long wavelengths; in size", "refractive index: revPBE+D3, of the electrons alone, at long wavelengths"], "in_general": "Perturbation theory gives the electronic permittivity and, except in most magnets, the Born charges. Where it can't take the ground state's functional, another stands in. Harmonic vibrations give the ions' part. Against measurements, r²SCAN's electronic permittivity was typically 5% off (HSE06's 2%), at worst 31% high or 66% low, and the top frequency 3%. Across 120 crystals, r²SCAN's static permittivity was typically 4% off below 20, and 21% above. Our DFT code gives the electrons' response and force constants. A repeat uses VASP. Our own scripts take slopes where runs give only forces or Berry phases, impose symmetry and sum rules, find the modes, and apply Gonze and Lee's formulas.", "caveats": ["In our tests r²SCAN's ε∞ was 7% above measurement in GaAs, but 29% in Cu₂O, whose band edge has d states."]}, "notes": ["Our DFT code calculated the response to a field and the vibrations at Γ by perturbation theory in revPBE+D3, for the relaxed crystal. The k-mesh may be coarse for the vibrations. It wasn't refined further, since a small error in their forces would change the static permittivity by under 4%."], "caution": "Some of these results are doubtful; see the notes after them.", "values": {"electronic_permittivity": 13.17, "static_permittivity": 15.0, "refractive_index": 3.628, "birefringence": 0, "lowest_optical_vibration_at_Γ_in_cm⁻¹": 269, "highest_vibration_at_Γ_without_the_longitudinal_shift_in_cm⁻¹": 269, "highest_vibration_at_Γ_with_the_longitudinal_shift_in_cm⁻¹": 288}, "structure": {"cell": {"a": 5.65}, "sites": [["Ga", "4a", 0, 0, 0], ["As", "4c", 0.25, 0.25, 0.25]], "relaxed_in": "revPBE+D3", "starting_structure": "a measured one from the Crystallography Open Database"}, "notes_on_the_results": {"notes": ["Electronic permittivity ε∞, with the ions held: 13.17. Well below the gap and above the vibrations, the mean gives a refractive index of 3.628. In revPBE+D3, whose gaps are usually too narrow, the least direct gap is only 0.62 eV, so the index and the figures that follow from it may be too large. In our tests r²SCAN's ε∞ was 7% above measurement in GaAs, but 29% in Cu₂O, whose band edge has d states.", "Born charges in e, as means over directions: Ga +2.12, As −2.12.", "Static permittivity, with the ions free and the cell held: 15.0. The ions' part comes from the vibration at 269 cm⁻¹, whose kinetic energy is 52% Ga and 48% As.", "Optical vibrations at Γ, without the longitudinal shift, in cm⁻¹: 269* (×3). Those marked * are infrared-active. With the field that a long polar wave brings, the highest frequency in any direction is 288 cm⁻¹."], "on_the_method": {"caveats": ["In revPBE+D3, whose gaps are usually too narrow, the least direct gap is only 0.62 eV, so the index and the figures that follow from it may be too large."]}}, "run_times": {"this_calculation": ["Our DFT code, revPBE+D3 DFPT Γ-point phonons, permittivity and Born charges with their ground state (2 atoms, 1,024 k-points, 4,056-point non-uniform k-mesh for the field's response in a reduced basis): 2.5 min on 4 vCPUs (Intel Xeon)."]}}